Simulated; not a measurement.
{"formula": "Ca2AgZn3", "space_group": "Cm", "property": "relaxed structure and formation energy", "method": {"name": "r²SCAN", "program": "dft", "known_error": "On alloys and other crystals with few anions or none in our tests, it missed measured formation enthalpies by 0.05 eV per atom and volumes by 1.5% on average. Its competing phases and elements may have used one too. Put on one zero, their energies agreed within 0.13 meV per atom in nine of ten, but about one magnetic run in fifty ended in another state."}, "notes": ["A learned potential took the relaxation's first steps, and DFT finished it. No distortion of lower symmetry was looked for, except any that an order of spins or orbitals brings, so the crystal may be unstable against one.", "The hull is built from a list of measured and predicted phases of these elements, in the same method. Most of those were relaxed by a learned potential and then loosely by DFT, which in a few left the potential's cell as it was.", "In our tests the cohesive energies of 22 transition metals missed by 0.4 eV per atom on average, and a compound carries its elements' errors in proportion.", "The states at the Fermi level are averaged over about 0.1 eV.", "A label such as Ca1 counts that element's sites, in the structure's order.", "The formation energy is relative to fcc Ca, fcc Ag and hcp Zn.", "Our list of phases has no other structure of this formula, so none was compared.", "The relaxed crystal is itself among the listed phases, one from the Materials Project."], "values": {"formation_energy_eV_per_atom": -0.309, "energy_above_hull_meV_per_atom": 1, "cohesive_energy_eV_per_atom": 2.22, "band_gap_eV": 0.0, "states_at_fermi_level_per_eV_per_atom": 0.55, "unenhanced_sommerfeld_coefficient_mJ_per_K2_per_mol_of_atoms": 1.3, "density_g_per_cm3": 5.02, "volume_Å3_per_atom": 21.19, "magnetic_order": "none", "dimensions_of_bonding": 3, "is_polar": true, "nearest_neighbours_Å": {"Zn–Zn": 2.59, "Ag–Zn": 2.67, "Ca–Ag": 3.12, "Ca–Zn": 3.12}, "neighbours": {"Ca1": "9 Zn at 3.12 to 3.35 Å, 3 Ag (1 at 3.29 and 2 at 3.34 Å) and 4 Ca (1 at 3.74, 2 at 3.76 and 1 at 3.79 Å)", "Ca2": "3 Ag (2 at 3.12 and 1 at 3.13 Å), 9 Zn at 3.13 to 3.42 Å and 4 Ca (1 at 3.74, 2 at 3.76 and 1 at 3.79 Å)", "Ag": "4 Zn (2 at 2.67, 1 at 2.70 and 1 at 2.80 Å) and 6 Ca at 3.12 to 3.34 Å", "Zn1": "3 Zn at 2.59 Å, 1 Ag at 2.80 Å and 6 Ca at 3.13 to 3.35 Å", "Zn2": "2 Zn at 2.59 and 2.71 Å, 2 Ag at 2.67 Å and 6 Ca at 3.12 to 3.34 Å", "Zn3": "3 Zn (2 at 2.59 and 1 at 2.71 Å), 1 Ag at 2.70 Å and 6 Ca at 3.12 to 3.42 Å"}, "lowest_mixture_of_other_formulas": [{"formula": "CaZn2", "space_group": "Imma", "share_of_atoms": 0.667, "formation_energy_eV_per_atom": -0.318, "structure_is_from": "the Materials Project"}, {"formula": "Ca2Ag3Zn", "space_group": "Cm", "share_of_atoms": 0.333, "formation_energy_eV_per_atom": -0.294, "structure_is_from": "OQMD"}], "energy_above_that_mixture_meV_per_atom": 1}, "structure": {"cell": {"a": 10.467, "b": 4.581, "c": 7.37, "beta": 133.97}, "sites": [["Ca", "2a", 0, 0, 0], ["Ca", "2a", 0.1047, 0, 0.6069], ["Ag", "2a", 0.3916, 0, 0.5834], ["Zn", "2a", 0.3857, 0, 0.1971], ["Zn", "2a", 0.7094, 0, 0.3984], ["Zn", "2a", 0.7243, 0, 0.0462]], "relaxed_in": "r²SCAN", "before_relaxation": {"source": "a calculated one from the Materials Project", "space_group": "Cm", "cell": {"a": 10.49, "b": 4.584, "c": 7.376, "beta": 133.98}, "sites": [["Ca", "2a", 0, 0, 0], ["Ca", "2a", 0.1032, 0, 0.6051], ["Ag", "2a", 0.3907, 0, 0.5824], ["Zn", "2a", 0.3854, 0, 0.1966], ["Zn", "2a", 0.7089, 0, 0.3977], ["Zn", "2a", 0.7235, 0, 0.0447]]}}, "notes_on_the_results": {"notes": ["No lower state came from starting with parallel or opposed spins."]}, "run_times": {"relaxation_and_ground_state": ["r²SCAN single point, 7 runs (6 atoms): from 13 s (256 k-points, light settings) to 32 s (256 k-points, spin-polarised, light settings) on 4 vCPUs (AMD EPYC), summing to 2.8 min.", "r²SCAN single point, 4 runs (12 atoms, 128 k-points, spin-polarised, light settings): 11 to 17 s each on 16 vCPUs (AMD EPYC), summing to 58 s.", "r²SCAN relaxation (6 atoms, 320 k-points, 4 steps): 13 s on 16 vCPUs (AMD EPYC).", "r²SCAN single point with band energies (6 atoms, 360 k-points, bands at 505 k-points): 20 s on 16 vCPUs (AMD EPYC).", "Together these used 35 vCPU-minutes."]}}